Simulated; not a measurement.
{"formula": "YMgPd4Al2", "space_group": "R-3m", "property": "plasma frequency and Fermi velocity", "method": {"name": "r²SCAN", "program": "The DFT code and BoltzTraP2 26.3.1", "known_error": "In our tests on 28 metals, its plasma frequencies missed the measured ones by 13% in the median and were mostly too high, most of all in the magnets Fe and FeSn, at 1.7 and 2.6 times the measured."}, "notes": ["BoltzTraP2 interpolated the bands from 438 irreducible k-points. The sums over the Fermi surface are at 300 K, without spin–orbit coupling. The plasma frequency is Drude's, unscreened. All electrons are taken to have one mean free path λ, which isn't calculated. Correlations that make electrons heavier are left out."], "values": {"plasma_frequency_eV": 5.58, "rms_fermi_velocity_1e5_m_per_s": 6.92, "resistivity_times_mean_free_path_1e-16_ohm_m2": 11.8, "lowest_plasma_frequency_eV": 4.82, "highest_plasma_frequency_eV": 5.93, "resistivity_times_mean_free_path_along_best_axis_1e-16_ohm_m2": 10.7, "resistivity_times_mean_free_path_along_worst_axis_1e-16_ohm_m2": 15.0}, "structure": {"cell": {"a": 4.353, "c": 24.592}, "sites": [["Y", "3a", 0, 0, 0], ["Mg", "3b", 0, 0, 0.5], ["Pd", "6c", 0, 0, 0.128], ["Pd", "6c", 0, 0, 0.3971], ["Al", "6c", 0, 0, 0.2404]], "relaxed_in": "r²SCAN", "starting_structure": "a calculated one from the Alexandria database"}, "ground_state": {"method": "r²SCAN", "program": "dft", "energy_above_hull_meV_per_atom": 56, "magnetic_order": "none"}, "notes_on_the_results": {"notes": ["The plasma frequency is 5.93 eV in the ab plane and 4.82 along c, with a root mean square of 5.58. On their own k-mesh, these sums have 0.42 states per eV and atom at the Fermi level.", "The resistivity times λ is 10.7 × 10⁻¹⁶ Ω m² in the ab plane and 15.0 along c, with a harmonic mean of 11.8."]}, "run_times": {"this_property": ["r²SCAN single point with band energies (8 atoms, 392 k-points, bands at 66 k-points): 15 s on 4 vCPUs (AMD EPYC).", "r²SCAN single point with band energies, 4 runs (8 atoms, 392 k-points): from 9 s (bands at 169 k-points) to 13 s (bands at 320 k-points) on 16 vCPUs (AMD EPYC), summing to 43 s.", "BoltzTraP2, band interpolation and Boltzmann transport, 3 runs (8 atoms, 5 bands): from 11 s (66 irreducible k-points) to 12 s (169 irreducible k-points) on 4 vCPUs (AMD EPYC), summing to 34 s.", "Together these used 15 vCPU-minutes."]}}